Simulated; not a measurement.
{"formula": "PbCrO4", "space_group": "Pnma", "property": "Bader charges", "method": {"name": "r²SCAN, with Bader's analysis of the density", "program": "our DFT code", "known_error": "In our tests on over 100 crystals, our DFT code's and VASP's mean charges of an element differed by 0.01 e in the median, and by about 0.3 e at most, in perchlorates, where our DFT code's match a calculation with all the electrons."}, "notes": ["A Bader charge is not an oxidation state: in a salt it's usually smaller, and in an alloy it also counts how the atoms share the space.", "Our own script averages the atoms' charges, and gives any maximum of the density on a bond between two like atoms of a non-metal or metalloid to those atoms.", "The values leave out spin–orbit coupling.", "The remaining notes are on the crystal's structure and ground state.", "A real form can lie above another if it is made at high pressure or temperature. DFT can also misrank two forms, as r²SCAN puts rutile above anatase, and hcp Co above bcc.", "The gap in r²SCAN is typically 20 to 30% too narrow, by our tests."], "structure": {"cell": {"a": 8.337, "b": 5.706, "c": 7.412}, "sites": [["Pb", "4c", 0.2049, 0.25, 0.1951], ["Cr", "4c", 0.056, 0.25, 0.6766], ["O", "4c", 0.2003, 0.25, 0.5272], ["O", "4c", 0.3815, 0.25, 0.9207], ["O", "8d", 0.0721, 0.0089, 0.7997]], "relaxed_in": "r²SCAN", "starting_structure": "a calculated one from the Materials Project"}, "values": {"mean_charges_e": {"Pb": 1.59, "Cr": 2.17, "O": -0.94}, "mean_basin_volumes_Å3": {"Pb": 21.1, "Cr": 7.0, "O": 15.0}}, "ground_state": {"method": "r²SCAN", "program": "our DFT code", "energy_above_hull_meV_per_atom": 21, "magnetic_order": "none"}, "notes_on_the_results": {"notes": ["The remaining notes are on the crystal's structure and ground state.", "The crystal lies 21 meV per atom above another structure of this formula, a measured one (COD 9015975) in space group P2_1/c."]}, "run_times": {"this_property": ["Our DFT code, r²SCAN single point with Bader charges (24 atoms, 120 k-points): 13 s on 16 vCPUs (AMD EPYC)."]}}